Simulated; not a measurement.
{"material": "amorphous Sc₀.₇Si₀.₃O₁N₀.₄₃ on GaN", "family": "amorphous insulators on GaN and silicon carbide", "design": {"channel": "GaN", "host": "Sc", "guest": "Si", "share": 0.3, "nitrogen": 0.3}, "what": "one cell of amorphous Sc₀.₇Si₀.₃O₁N₀.₄₃", "formula": "Sc32N20O46Si14", "method": "Quenched from the melt with the learned potential PET-MAD, which also gave the vibrations, and relaxed with its cell in r²SCAN (our DFT code). The gap with vibrations is from one snapshot, so its difference from the gap at rest is noisy. A gap is at Γ. It passes over one filled level for every 20 anions, and up to as many empty ones that are spread over fewer than ten atoms. The optical permittivity is from r²SCAN in VASP.", "check_against_measurements": {"summary": "Barriers for holes were compared with 18 photoemission values from three groups, mostly of simple oxides on GaN. A change of insulator within one group's values was 0.63 eV off, against 1.03 eV for predicting no change, but among the metal oxides alone it was hardly better than predicting no change. Barriers for electrons failed the same check (1.6 eV off, no better than no change), and oxynitrides, the interface's own dipole and the other properties are unchecked.", "properties": {"barrier for holes": {"bar": "missed, with an error in a change of 0.63 eV, where 0.5 was allowed and predicting no change gives 1.03", "least_change_taken_as_resolved": "0.65 eV"}}, "failed": {"barrier for electrons": "an error in a change of 1.63 eV, against a bar of 0.50 and 1.60 for predicting no change"}}, "known_limit": "Against 12 measured cases on GaN and SiC, ten of this method's conduction edges were within about 0.8 eV, as often high as low. MgO's was about 3 eV too low, and that of an oxide of Al and Ti 1.5 eV too high. So a change in the barrier for electrons between insulators was no better than predicting none.", "caveats": ["By our own rule, a cell is partly crystallised if its cations' strongest Bragg peak is over half a perfect crystal's. Glassy ones have 0.15 to 0.4 of it, and some lie between.", "The hybrid's gaps of these glasses can miss those of real films by about 2 eV either way. Silica's is 9.9 eV against a measured 8.9 (Afanas'ev and Stesmans, 2000), and MgO's barriers on GaN are 2.3 eV for holes and 0.1 for electrons, against a measured 1.2 and 2.8 (Supardan and colleagues, 2019)."], "quench_ps": 13.8, "partly_crystallised": false, "gap_ev": {"r2scan": 3.54, "hse06": 4.559, "dielectric_dependent_pbe0": 5.18, "dielectric_dependent_pbe0_with_vibrations": 4.931}, "cations": {"Sc": {"anions_around": 5.906, "median_bond_angstrom": 2.144}, "Si": {"anions_around": 4.0, "median_bond_angstrom": 1.682}}, "largest_force_left_ev_angstrom": 0.036, "structure_from_learned_potential": {"lattice_angstrom": [[11.175, 0.0, 0.0], [0.0, 11.175, 0.0], [0.0, 0.0, 11.175]], "sites_fractional": [["O", 0.3752, 0.7094, 0.2984], ["Sc", 0.4067, 0.1035, 0.3391], ["Sc", 0.9239, 0.2408, 0.2223], ["Sc", 0.1506, 0.111, 0.4341], ["Sc", 0.4052, 0.6919, 0.1053], ["O", 0.3789, 0.1912, 0.1784], ["O", 0.7919, 0.1153, 0.1836], ["N", 0.6839, 0.5476, 0.6254], ["Sc", 0.7329, 0.7063, 0.5109], ["N", 0.1044, 0.8863, 0.9447], ["O", 0.4239, 0.3017, 0.9481], ["Si", 0.8084, 0.2616, 0.4748], ["Sc", 0.1094, 0.6013, 0.5148], ["O", 0.8438, 0.1719, 0.8213], ["N", 0.5773, 0.1502, 0.8624], ["O", 0.116, 0.6995, 0.3664], ["O", 0.3052, 0.0708, 0.9672], ["O", 0.0977, 0.4855, 0.147], ["O", 0.4983, 0.4242, 0.2955], ["Sc", 0.2228, 0.8284, 0.3065], ["Sc", 0.3577, 0.5303, 0.3499], ["Sc", 0.7074, 0.2382, 0.7081], ["Sc", 0.4978, 0.3806, 0.1201], ["Sc", 0.3818, 0.078, 0.6067], ["O", 0.823, 0.9902, 0.9829], ["O", 0.2795, 0.7958, 0.4982], ["Si", 0.7874, 0.421, 0.9931], ["N", 0.8546, 0.2985, 0.0487], ["O", 0.2557, 0.0118, 0.295], ["Sc", 0.8766, 0.6923, 0.9086], ["O", 0.7784, 0.414, 0.8401], ["Sc", 0.2979, 0.6316, 0.8047], ["O", 0.2586, 0.7994, 0.7342], ["O", 0.2507, 0.7923, 0.1206], ["N", 0.8385, 0.912, 0.3013], ["O", 0.689, 0.6826, 0.871], ["Si", 0.9438, 0.8697, 0.6469], ["N", 0.8482, 0.3589, 0.3618], ["Si", 0.2069, 0.853, 0.6094], ["O", 0.3359, 0.4976, 0.1188], ["Sc", 0.6061, 0.4446, 0.4399], ["O", 0.0693, 0.7968, 0.6052], ["Sc", 0.2781, 0.9091, 0.8855], ["Sc", 0.2373, 0.2264, 0.8694], ["Si", 0.4763, 0.2643, 0.8144], ["O", 0.6063, 0.2276, 0.1193], ["O", 0.4385, 0.9636, 0.7599], ["N", 0.3586, 0.2325, 0.7245], ["Sc", 0.0082, 0.2546, 0.9564], ["Sc", 0.1892, 0.1496, 0.1519], ["N", 0.5767, 0.7268, 0.1118], ["O", 0.6246, 0.0643, 0.6499], ["N", 0.8701, 0.5417, 0.0258], ["O", 0.9718, 0.5709, 0.7877], ["O", 0.0535, 0.8569, 0.1937], ["Sc", 0.652, 0.985, 0.467], ["Si", 0.5718, 0.0213, 0.7807], ["O", 0.2252, 0.4718, 0.4537], ["O", 0.6669, 0.2858, 0.5158], ["N", 0.1951, 0.526, 0.9178], ["N", 0.8318, 0.1137, 0.4576], ["O", 0.6296, 0.8138, 0.4111], ["N", 0.4699, 0.5898, 0.7627], ["O", 0.0393, 0.9656, 0.4234], ["Si", 0.538, 0.5992, 0.6271], ["O", 0.0891, 0.2053, 0.291], ["O", 0.5914, 0.0098, 0.1075], ["Sc", 0.534, 0.7689, 0.8057], ["Sc", 0.7207, 0.6214, 0.1456], ["Sc", 0.6708, 0.8568, 0.0286], ["N", 0.8442, 0.8641, 0.5319], ["O", 0.1793, 0.5424, 0.685], ["O", 0.3864, 0.7612, 0.9237], ["O", 0.7185, 0.5695, 0.3672], ["O", 0.1058, 0.2358, 0.5578], ["O", 0.9032, 0.8213, 0.7785], ["Sc", 0.0002, 0.1972, 0.6934], ["Sc", 0.6199, 0.5116, 0.8466], ["Sc", 0.9687, 0.985, 0.8665], ["Si", 0.6489, 0.1116, 0.1988], ["O", 0.5966, 0.1014, 0.3305], ["N", 0.0722, 0.3427, 0.7934], ["O", 0.9769, 0.0074, 0.6803], ["Si", 0.2069, 0.4488, 0.0508], ["N", 0.9198, 0.5744, 0.5024], ["N", 0.1786, 0.2992, 0.0347], ["O", 0.636, 0.9141, 0.853], ["O", 0.0405, 0.6825, 0.0459], ["O", 0.5614, 0.7513, 0.6215], ["N", 0.9081, 0.5977, 0.2517], ["Sc", 0.7515, 0.1543, 0.9789], ["Sc", 0.4592, 0.1284, 0.0324], ["Sc", 0.4623, 0.7762, 0.453], ["Si", 0.1149, 0.806, 0.068], ["N", 0.4724, 0.5693, 0.4936], ["O", 0.5696, 0.354, 0.7506], ["O", 0.4645, 0.9719, 0.4734], ["O", 0.8616, 0.3065, 0.6126], ["N", 0.3266, 0.1916, 0.4712], ["O", 0.2207, 0.9967, 0.606], ["Sc", 0.9534, 0.7648, 0.3312], ["Sc", 0.2548, 0.3277, 0.5711], ["N", 0.6424, 0.464, 0.0348], ["O", 0.0885, 0.1233, 0.8469], ["Sc", 0.8545, 0.4892, 0.668], ["Si", 0.0978, 0.4901, 0.8019], ["Sc", 0.907, 0.9622, 0.143], ["Si", 0.8931, 0.9785, 0.4257], ["Si", 0.8612, 0.5136, 0.3724], ["Si", 0.9823, 0.57, 0.1228], ["O", 0.0141, 0.1136, 0.0907], ["O", 0.8212, 0.7758, 0.0709]]}, "structure_after_r2scan": {"lattice_angstrom": [[11.194, 0.008, -0.305], [0.008, 11.101, 0.114], [-0.305, 0.114, 11.109]], "sites_fractional": [["O", 0.3699, 0.711, 0.3005], ["Sc", 0.3994, 0.1098, 0.3427], ["Sc", 0.905, 0.2964, 0.2323], ["Sc", 0.1399, 0.1163, 0.4186], ["Sc", 0.3986, 0.6937, 0.1111], ["O", 0.3796, 0.1981, 0.1777], ["O", 0.7977, 0.1377, 0.2193], ["N", 0.6901, 0.5471, 0.6214], ["Sc", 0.7238, 0.7172, 0.4951], ["N", 0.1061, 0.8672, 0.9261], ["O", 0.4253, 0.3047, 0.9467], ["Si", 0.7816, 0.2432, 0.4848], ["Sc", 0.1068, 0.6109, 0.5006], ["O", 0.8459, 0.1511, 0.8411], ["N", 0.5744, 0.1489, 0.8728], ["O", 0.0885, 0.7084, 0.3455], ["O", 0.3024, 0.0702, 0.9811], ["O", 0.137, 0.4945, 0.1506], ["O", 0.5133, 0.4417, 0.2892], ["Sc", 0.2118, 0.8302, 0.3045], ["Sc", 0.3652, 0.5322, 0.3537], ["Sc", 0.7073, 0.2304, 0.7243], ["Sc", 0.5061, 0.3862, 0.1151], ["Sc", 0.3674, 0.0828, 0.6096], ["O", 0.8381, 0.9784, 0.0317], ["O", 0.2602, 0.7908, 0.4929], ["Si", 0.8035, 0.4112, 0.9852], ["N", 0.8548, 0.282, 0.0504], ["O", 0.2457, 0.0181, 0.2918], ["Sc", 0.8945, 0.6819, 0.9053], ["O", 0.7878, 0.3912, 0.8325], ["Sc", 0.3107, 0.6411, 0.7963], ["O", 0.2588, 0.8089, 0.7274], ["O", 0.2484, 0.7975, 0.1232], ["N", 0.8275, 0.8968, 0.2821], ["O", 0.7219, 0.6567, 0.8744], ["Si", 0.9342, 0.8714, 0.6523], ["N", 0.8053, 0.355, 0.3804], ["Si", 0.1945, 0.8562, 0.6019], ["O", 0.3546, 0.5036, 0.1005], ["Sc", 0.6165, 0.4468, 0.4483], ["O", 0.0572, 0.8028, 0.6017], ["Sc", 0.2793, 0.9106, 0.884], ["Sc", 0.2329, 0.2404, 0.8592], ["Si", 0.4743, 0.2637, 0.8151], ["O", 0.608, 0.2376, 0.1311], ["O", 0.4229, 0.9815, 0.7697], ["N", 0.3527, 0.2396, 0.7208], ["Sc", 0.0026, 0.262, 0.9427], ["Sc", 0.198, 0.1493, 0.1282], ["N", 0.5763, 0.7244, 0.093], ["O", 0.6233, 0.0543, 0.6707], ["N", 0.9224, 0.5051, 0.9944], ["O", 0.9778, 0.5794, 0.7708], ["O", 0.0556, 0.8798, 0.1766], ["Sc", 0.6381, 0.991, 0.4937], ["Si", 0.5632, 0.0142, 0.7977], ["O", 0.2244, 0.4817, 0.4452], ["O", 0.6465, 0.274, 0.5306], ["N", 0.2016, 0.5328, 0.9067], ["N", 0.8032, 0.0954, 0.4656], ["O", 0.6135, 0.8315, 0.3975], ["N", 0.4884, 0.6053, 0.7689], ["O", 0.0115, 0.9871, 0.3945], ["Si", 0.5492, 0.615, 0.6302], ["O", 0.0514, 0.1893, 0.2581], ["O", 0.6061, 0.0227, 0.1234], ["Sc", 0.5658, 0.7462, 0.8983], ["Sc", 0.7035, 0.5987, 0.1468], ["Sc", 0.7142, 0.8704, 0.1231], ["N", 0.8319, 0.8647, 0.5332], ["O", 0.1852, 0.5512, 0.6747], ["O", 0.3792, 0.758, 0.9323], ["O", 0.7298, 0.5846, 0.3541], ["O", 0.0926, 0.2406, 0.5358], ["O", 0.8947, 0.8235, 0.7827], ["Sc", 0.0058, 0.1906, 0.6773], ["Sc", 0.6356, 0.5007, 0.8298], ["Sc", 0.9731, 0.9939, 0.8814], ["Si", 0.6536, 0.127, 0.2204], ["O", 0.5869, 0.1077, 0.3419], ["N", 0.0722, 0.3496, 0.7743], ["O", 0.9723, 0.0079, 0.6836], ["Si", 0.221, 0.4543, 0.0397], ["N", 0.9311, 0.5517, 0.5023], ["N", 0.1799, 0.3064, 0.0254], ["O", 0.6274, 0.9125, 0.8836], ["O", 0.0339, 0.6856, 0.0787], ["O", 0.5761, 0.7607, 0.6075], ["N", 0.9166, 0.5169, 0.2385], ["Sc", 0.7504, 0.1343, 0.993], ["Sc", 0.4619, 0.1306, 0.0386], ["Sc", 0.4557, 0.7852, 0.4574], ["Si", 0.114, 0.81, 0.0622], ["N", 0.4769, 0.5747, 0.497], ["O", 0.5678, 0.3489, 0.7494], ["O", 0.45, 0.9787, 0.4842], ["O", 0.8517, 0.2864, 0.6174], ["N", 0.3148, 0.2025, 0.4642], ["O", 0.2056, 0.0008, 0.5839], ["Sc", 0.9388, 0.7532, 0.249], ["Sc", 0.2435, 0.3357, 0.5628], ["N", 0.6622, 0.4582, 0.0262], ["O", 0.0984, 0.1272, 0.8309], ["Sc", 0.8654, 0.4789, 0.6623], ["Si", 0.1039, 0.4983, 0.7878], ["Sc", 0.9505, 0.0302, 0.187], ["Si", 0.8702, 0.9651, 0.4187], ["Si", 0.859, 0.5017, 0.3763], ["Si", 0.0019, 0.542, 0.1195], ["O", 0.0375, 0.098, 0.0416], ["O", 0.8197, 0.7254, 0.1033]]}, "run_times": ["r²SCAN and HSE06 on the channel's crystal in our DFT code (4 atoms): 11 s on 16 vCPUs (Intel Xeon).", "melt, quench and vibrations of the glass with PET-MAD, 6 runs (112 atoms): 2,162 to 3,816 s each on 4 vCPUs (AMD EPYC).", "r²SCAN relaxation of the glass in our DFT code, 6 runs (112 atoms): 128 to 988 s each on 16 vCPUs (AMD EPYC, Intel Xeon).", "levels of the glass in our DFT code, once with HSE06 and twice with dielectric-dependent PBE0, 6 runs (112 atoms): 221 to 437 s each on 16 vCPUs (AMD EPYC).", "melt and quench of the insulator on the channel with PET-MAD, 10 runs (298 atoms): 1,197 to 2,655 s each on 16 vCPUs (AMD EPYC, Intel Xeon).", "r²SCAN relaxation of the stack in our DFT code, 10 runs (388 atoms): 313 to 947 s each on 16 vCPUs (AMD EPYC, Intel Xeon)."]}